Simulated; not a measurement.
{"formula": "Hf3IrSi3", "space_group": "C2/m", "property": "optical response and colour of a metal", "method": {"name": "r²SCAN", "program": "dft", "known_error": "In our tests on 21 metals, its reflectance near 633 nm missed the measured one by 4 percentage points in the median, but by 19 to 28 in copper, TiN and AuAl₂, and in an earlier test by 38 in VN."}, "notes": ["The spectrum is that of independent particles, without local fields or spin–orbit coupling. The free electrons' damping isn't calculated, but taken as 0.1 eV. The transitions between bands are smeared by 0.1 eV, and their lifetimes, which would smooth peaks and dips, are left out.", "A reflectance is a flat surface's at normal incidence, and the colour is that of its mirror reflection in daylight. They and ε are means over polarisations. The film is free-standing and has that mean ε, and the sunlight is AM1.5G. The sphere is far smaller than the wavelength, and a value for a range is a mean over photon energy.", "The lowest plasmon is taken as the first energy at which ε₁ rises through zero with an ε₂ under 2, or under 5 if that zero is sharp. The strongest peak of energy loss can lie far higher. Over 8 eV ε₁ often grazes zero, so the plasmon can be many eV wide, and another zero could have counted. Its energy hasn't been tested against measurement."], "caution": "The crystal's structure or ground state is in some doubt; see the notes after the results.", "values": {"unscreened_plasma_energy_of_free_electrons_eV": 2.74, "least_unscreened_plasma_energy_over_polarisations_eV": 2.57, "polarisation_of_plasmon_and_onset": "in the direction in which the crystal conducts best", "lowest_plasmon_eV": 19.59, "interband_onset_eV": null, "reflectance_percent": {"450 nm": 46, "550 nm": 47, "633 nm": 49, "650 nm": 49}, "permittivity_at_633_nm": {"ε1": 5.7, "ε2": 19}, "interband_ε2": {"0.5 eV": 50, "0.75 eV": 39, "1 eV": 32, "1.25 eV": 25, "1.5 eV": 22, "2 eV": 18, "3 eV": 16, "5 eV": 11}, "colour_CIELAB": {"L*": 74, "a*": 0, "b*": 1, "C*": 1}, "sunlight_absorbed_by_an_opaque_piece_percent": 48, "daylight_through_a_10_nm_film_percent": 25, "width_of_hyperbolic_range_eV": 0.0, "absorption_of_a_small_sphere_in_water_um2_per_um3": {"400 to 700 nm": 12, "700 to 1350 nm": 5.2}, "mean_interband_ε2_from_800_to_2500_nm": 32}, "structure": {"cell": {"a": 10.009, "b": 3.908, "c": 12.693, "beta": 110.49}, "sites": [["Hf", "4i", 0.0142, 0, 0.3729], ["Hf", "4i", 0.1076, 0, 0.9205], ["Hf", "4i", 0.2433, 0, 0.2234], ["Ir", "4i", 0.263, 0, 0.592], ["Si", "4i", 0.3763, 0, 0.4506], ["Si", "4i", 0.3852, 0, 0.926], ["Si", "4i", 0.4688, 0, 0.7672]], "relaxed_in": "r²SCAN", "starting_structure": "a calculated one from the Alexandria database"}, "ground_state": {"method": "r²SCAN", "program": "dft", "energy_above_hull_meV_per_atom": 44, "magnetic_order": "none"}, "notes_on_the_results": {"notes": ["The free electrons' plasma energy is 2.74 eV (3.0 at 4° from a, 2.6 along b and 2.6 nearly perpendicular to the ab plane). The plasmon is given for light polarised in the direction in which the crystal conducts best. That polarisation's ε₁ first rises through zero at 0.50 eV, but with an ε₂ of 61 that is too damped to count as a plasmon. The lowest zero that is sharp, or has little loss, is the plasmon at 19.59 eV.", "For light polarised in the direction in which the crystal conducts best, the ε₂ of the transitions between bands is already over 1 at 0.3 eV, the lowest energy that is looked at, so no onset is given. A clear window, in which it stays under 1 just above the plasmon, is looked for only where the plasmon lies under 5 eV.", "At 633 nm, depending on the polarisation, the reflectance runs from 47 to 51%, a contrast of 3 points by the unrounded values.", "The absorption of a small sphere of it in water has no strong, clear peak between 0.5 and 5 eV, but rises to 42 μm² per μm³ by 5 eV. The sphere's plasmon needs ε₁ near −3.5 and a small ε₂.", "From 5.66 eV to 6.69 eV, ε₁ is negative for one polarisation and positive for another, and that is the widest of several such stretches. But to count as hyperbolic it has to be larger in size than ε₂ in both, and no such range is 0.05 eV wide. Within that stretch it comes nearest at 6.09 eV, where ε is −1.2 + 10i nearly perpendicular to the ab plane and 1.2 + 10i at 9° from a.", "The remaining notes are on the crystal's structure and ground state.", "Another structure of this formula, one built by analogy with a form of Sc₃IrSi₃, in space group Pnma, lies 28 meV per atom below the crystal."]}, "run_times": {"this_property": ["r²SCAN single point with independent-particle optics (14 atoms, 288 k-points, 144-point k-mesh for the optics, 219 bands, k·p interpolation between the k-points): 87 s on 16 vCPUs (Intel Xeon)."]}}